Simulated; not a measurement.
{"formula": "C5H3BrOS", "space_group": "P2_1/c", "property": "electric field gradients and quadrupole couplings", "method": {"name": "r²SCAN+rVV10", "program": "dft", "known_error": "In our tests on 74 crystals, 83 quadrupole couplings of various elements lay typically 10% from the measured ones, and within 25% four times in five, though small ones can be far off."}, "notes": ["The gradients are for atoms at rest. Vzz is the tensor's principal value of largest size. A coupling is the size of eQVzz/h, for the isotope's tabulated quadrupole moment Q (Stone, IAEA, INDC(NDS)-0833, 2021). A site's number counts its element's sites in the structure's order.", "Our tests had no ²H. Where water or a CH₃, NH₃ or NH₄ group turns, a measured coupling is an average, and can be far smaller.", "The remaining notes are on the crystal's structure and ground state.", "In a crystal of molecules, the gap in r²SCAN+rVV10 was typically 35 to 45% narrower than by G₀W₀ in our tests."], "caution": "Some of these results are doubtful; see the notes after them.", "structure": {"cell": {"a": 4.058, "b": 8.447, "c": 16.957, "beta": 90.17}, "sites": [["C", "4e", 0.0159, 0.1795, 0.3908], ["C", "4e", 0.0892, 0.6782, 0.5779], ["C", "4e", 0.2167, 0.0633, 0.4302], ["C", "4e", 0.2662, 0.5893, 0.6337], ["C", "4e", 0.2968, 0.6628, 0.7058], ["H", "4e", 0.0368, 0.6417, 0.5181], ["H", "4e", 0.2871, 0.0953, 0.4913], ["H", "4e", 0.4163, 0.6196, 0.7586], ["O", "4e", 0.3094, 0.5608, 0.9002], ["S", "4e", 0.108, 0.6571, 0.206], ["Br", "4e", 0.4374, 0.1135, 0.1123]], "relaxed_in": "r²SCAN+rVV10", "starting_structure": "a measured one from the Crystallography Open Database"}, "values": {"sites": {"C1": {"Vzz_1e21_V_per_m2": -2.03, "asymmetry": 0.48}, "C2": {"Vzz_1e21_V_per_m2": 2.74, "asymmetry": 0.2}, "C3": {"Vzz_1e21_V_per_m2": 4.72, "asymmetry": 0.23}, "C4": {"Vzz_1e21_V_per_m2": -2.46, "asymmetry": 0.96}, "C5": {"Vzz_1e21_V_per_m2": -2.47, "asymmetry": 0.21}, "H1": {"Vzz_1e21_V_per_m2": 2.87, "asymmetry": 0.06, "isotope": "2H", "quadrupole_coupling_size_MHz": 0.198, "highest_NQR_line_MHz": 0.152}, "H2": {"Vzz_1e21_V_per_m2": 2.37, "asymmetry": 0.05, "isotope": "2H", "quadrupole_coupling_size_MHz": 0.164, "highest_NQR_line_MHz": 0.125}, "H3": {"Vzz_1e21_V_per_m2": 2.84, "asymmetry": 0.08, "isotope": "2H", "quadrupole_coupling_size_MHz": 0.196, "highest_NQR_line_MHz": 0.151}, "O": {"Vzz_1e21_V_per_m2": -17.3, "asymmetry": 0.21, "isotope": "17O", "quadrupole_coupling_size_MHz": 10.7, "highest_NQR_line_MHz": 3.19}, "S": {"Vzz_1e21_V_per_m2": 15.7, "asymmetry": 0.48, "isotope": "33S", "quadrupole_coupling_size_MHz": 26.4, "highest_NQR_line_MHz": 13.7}, "Br": {"Vzz_1e21_V_per_m2": 77.3, "asymmetry": 0.05, "Vzz_axis": "towards a neighbouring C", "isotope": "79Br", "quadrupole_coupling_size_MHz": 577, "highest_NQR_line_MHz": 289}}}, "ground_state": {"method": "r²SCAN+rVV10", "program": "dft", "energy_above_hull_meV_per_atom": 317, "magnetic_order": "none"}, "notes_on_the_results": {"notes": ["Among the atoms of Br, Vzz lies along 2 different directions.", "By Löwdin's projections, Br's p orbital along the axis of Vzz holds 1.16 electrons, and the two across it 1.94 each on average. These counts move charge from anions to cations, so they compare only between sites with like neighbours, and to about 0.03 electron. In our tests such counts followed large changes of a gradient, but not always those of about 10%.", "Where the asymmetry is near 1, Vzz's sign and axis say little."]}, "run_times": {"this_property": ["r²SCAN+rVV10 single point with electric field gradients (44 atoms, 80 k-points): 18 s on 16 vCPUs (Intel Xeon).", "r²SCAN+rVV10 single point (44 atoms, 80 k-points): 34 s on 16 vCPUs (Intel Xeon).", "Together these used 14 vCPU-minutes."]}}